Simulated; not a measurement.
{"formula": "ErH2", "space_group": "Fm-3m", "property": "optical response and colour of a metal", "method": {"name": "r²SCAN", "program": "our DFT code", "known_error": "In our tests on 21 metals, its reflectance near 633 nm missed the measured one by 4 percentage points in the median, but by 19 to 28 in copper, TiN and AuAl₂, and in an earlier test by 38 in VN."}, "notes": ["The spectrum is that of independent particles, without local fields or spin–orbit coupling. The free electrons' damping isn't calculated, but taken as 0.1 eV. The transitions between bands are smeared by 0.1 eV, and their lifetimes, which would smooth peaks and dips, are left out.", "A reflectance is a flat surface's at normal incidence, and the colour is that of its mirror reflection in daylight. They and ε are means over polarisations. The film is free-standing and has that mean ε, and the sunlight is AM1.5G. The sphere is far smaller than the wavelength, and a value for a range is a mean over photon energy. The dip is the lowest clear local minimum from 390 to 750 nm, and its place is only rough.", "The 4f electrons of Er are held in the core, so every transition from or to them is missing.", "The lowest plasmon is taken as the first energy at which ε₁ rises through zero with an ε₂ under 2, or under 5 if that zero is sharp. The strongest peak of energy loss can lie far higher.", "The remaining notes are on the crystal's structure and ground state.", "Er is calculated as trivalent, with its 4f electrons held in the core, so their moment and levels are left out. Its PAW file is pslibrary's, regenerated with an added f projector that was set by agreement with VASP."], "structure": {"cell": {"a": 5.1}, "sites": [["Er", "4a", 0, 0, 0], ["H", "8c", 0.25, 0.25, 0.25]], "relaxed_in": "r²SCAN", "starting_structure": "a measured one from the Crystallography Open Database"}, "values": {"unscreened_plasma_energy_of_free_electrons_eV": 5.02, "lowest_plasmon_eV": 1.79, "interband_onset_eV": 2.26, "width_of_clear_window_above_plasmon_eV": 0.48, "reflectance_percent": {"450 nm": 28, "550 nm": 17, "633 nm": 3, "650 nm": 1}, "permittivity_at_633_nm": {"ε1": 1.9, "ε2": 0.34}, "dip_in_reflectance": {"wavelength_nm": 660, "reflectance_percent": 1}, "interband_ε2": {"0.5 eV": 0.0, "0.75 eV": 0.0, "1 eV": 0.0, "1.25 eV": 0.0, "1.5 eV": 0.0, "2 eV": 0.0, "3 eV": 7.2, "5 eV": 4.5}, "colour_CIELAB": {"L*": 46, "a*": -15, "b*": -22, "C*": 27}, "sunlight_absorbed_by_an_opaque_piece_percent": 46, "daylight_through_a_10_nm_film_percent": 83, "absorption_of_a_small_sphere_in_water_um2_per_um3": {"400 to 700 nm": 7.5, "700 to 1350 nm": 34}, "mean_interband_ε2_from_800_to_2500_nm": 0.0}, "ground_state": {"method": "r²SCAN", "program": "our DFT code", "energy_above_hull_meV_per_atom": 0, "magnetic_order_without_4f_moments": "none"}, "notes_on_the_results": {"notes": ["With the transitions between bands, the lowest plasmon lies at 1.79 eV, where the mean ε₁ rises through zero and ε₂, with the free electrons' part, is 0.44.", "Up to 8 eV, the mean ε₂ of the transitions between bands has local peaks of 14 at 3.3 eV, 6.2 at 5.4 eV and 3.7 at 7.5 eV. It first reaches 1 at 2.26 eV. It stays under 1 from the plasmon up to 2.26 eV, which is a clear window of 0.48 eV.", "Between 0.5 and 5 eV, a small sphere of it in water absorbs with its most prominent peak at 1.52 eV, where its cross-section for each volume is 229 μm² per μm³ and ε is −3.5 + 0.71i. The sphere's plasmon needs ε₁ near −3.5 and a small ε₂."]}, "run_times": {"this_property": ["Our DFT code, r²SCAN single point with independent-particle optics (3 atoms, 12×12×12 k-mesh, 17 empty bands): 13 s on 4 vCPUs (AMD EPYC)."]}}